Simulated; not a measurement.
{"formula": "BaSeO4", "space_group": "Pnma", "property": "spin–orbit splittings at the band edges", "method": {"name": "r²SCAN with spin–orbit coupling", "program": "dft", "known_error": "In our tests on 11 semiconductors with no atom heavier than tellurium, r²SCAN's split-off energies were typically 5% under the measured ones (in Carrier and Wei, arXiv:cond-mat/0403409), while its gaps are usually too narrow, and its spin splittings have had only one test against measurement (Sakano et al., arXiv:1205.3005)."}, "notes": ["The bands, and so the gap, were made self-consistent with spin–orbit coupling, with no atom moved.", "The crystal has an inversion, which with time reversal keeps every level twofold, so no band's spins are split.", "Coordinates of k are in the reciprocal axes of the conventional cell.", "The remaining notes are on the crystal's structure and ground state.", "The gap in r²SCAN is typically 20 to 30% too narrow, by our tests."], "values": {"r²SCAN_gap_without_the_coupling_eV": 4.88, "r²SCAN_gap_with_the_coupling_eV": 4.88, "valence_top_at": "near k = (0, 0, 0.3)", "conduction_bottom_at": "Γ", "valence_spin_splitting_meV": 0, "valence_spin_splitting_coefficient_α_eV_Å": 0, "conduction_spin_splitting_meV": 0, "conduction_spin_splitting_coefficient_α_eV_Å": 0}, "structure": {"cell": {"a": 9.044, "b": 5.694, "c": 7.381}, "sites": [["Ba", "4c", 0.1819, 0.25, 0.1584], ["Se", "4c", 0.065, 0.25, 0.6846], ["O", "4c", 0.2025, 0.25, 0.539], ["O", "4c", 0.402, 0.25, 0.9114], ["O", "8d", 0.0807, 0.0159, 0.8158]], "relaxed_in": "r²SCAN", "starting_structure": "a measured one from the Crystallography Open Database"}, "ground_state": {"method": "r²SCAN", "program": "dft", "energy_above_hull_meV_per_atom": 0, "magnetic_order": "none"}, "notes_on_the_results": {"notes": ["Without the coupling, neither edge is a threefold level that lies clear of the other bands, so no split-off energy is given."]}, "run_times": {"this_property": ["r²SCAN+SOC single point with band energies (24 atoms, 24 k-points, with a search for the band edges): 6.2 min on 16 vCPUs (AMD EPYC)."]}}